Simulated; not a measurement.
{"formula": "Sc7Ni3", "space_group": "P6_3mc", "property": "plasma frequency and Fermi velocity", "method": {"name": "r²SCAN", "program": "The DFT code and BoltzTraP2 26.3.1", "known_error": "In our tests on 28 metals, its plasma frequencies missed the measured ones by 13% in the median and were mostly too high, most of all in the magnets Fe and FeSn, at 1.7 and 2.6 times the measured."}, "notes": ["BoltzTraP2 interpolated the bands from 324 irreducible k-points. The sums over the Fermi surface are at 300 K, without spin–orbit coupling. The plasma frequency is Drude's, unscreened. All electrons are taken to have one mean free path λ, which isn't calculated. Correlations that make electrons heavier are left out.", "These are the figures of the magnetic order that is given, and can change much with that order.", "The remaining notes are on the crystal's structure and ground state.", "r²SCAN can give a metal moments that are too large, or that the real one lacks, and can choose the wrong order."], "values": {"plasma_frequency_eV": 1.31, "rms_fermi_velocity_1e5_m_per_s": 0.98, "resistivity_times_mean_free_path_1e-16_ohm_m2": 30.5, "lowest_plasma_frequency_eV": 1.29, "highest_plasma_frequency_eV": 1.36, "resistivity_times_mean_free_path_along_best_axis_1e-16_ohm_m2": 28.2, "resistivity_times_mean_free_path_along_worst_axis_1e-16_ohm_m2": 31.8, "spin_polarisation_of_current_percent": 13}, "structure": {"cell": {"a": 8.977, "c": 5.715}, "sites": [["Sc", "2b", "1/3", "2/3", 0], ["Sc", "6c", 0.1268, 0.8732, 0.1901], ["Sc", "6c", 0.4608, 0.5392, 0.5064], ["Ni", "6c", 0.1902, 0.8098, 0.7655]], "relaxed_in": "r²SCAN", "starting_structure": "a calculated one from the Alexandria database"}, "ground_state": {"method": "r²SCAN", "program": "dft", "energy_above_hull_meV_per_atom": 44, "magnetic_order": "ferromagnetic"}, "notes_on_the_results": {"notes": ["The plasma frequency is 1.29 eV in the ab plane and 1.36 along c, with a root mean square of 1.31.", "The resistivity times λ is 31.8 × 10⁻¹⁶ Ω m² in the ab plane and 28.2 along c, with a harmonic mean of 30.5.", "The mean plasma frequency is 0.99 eV for the majority spin and 0.87 eV for the minority spin, which add in squares. In these sums the two spins have 0.86 and 0.52 states per eV and atom, with root-mean-square velocities of 0.93 and 1.06 × 10⁵ m/s. With one relaxation time, the current's spin polarisation is 13%, in favour of the majority spin."]}, "run_times": {"this_property": ["r²SCAN single point with band energies, 7 runs (20 atoms, 324 k-points, spin-polarised): from 69 s (bands at 30 k-points) to 4.9 min (bands at 320 k-points) on 16 vCPUs (AMD EPYC), summing to 22 min.", "BoltzTraP2, band interpolation and Boltzmann transport, 4 runs (20 atoms, 31 bands): from 5 s (30 irreducible k-points) to 8 s (324 irreducible k-points) on 4 vCPUs (AMD EPYC), summing to 23 s.", "Together these used 5.9 vCPU-hours."]}}